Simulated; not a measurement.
{"formula": "Rb2CeZn3F12", "space_group": "R-3m", "property": "band gap", "method": {"name": "HSE06, without phonons or spin–orbit coupling, but for the values that name the coupling", "program": "dft", "known_error": "In our three tests on gaps that end in an empty f level, HSE06 without spin–orbit coupling lay 0 to 1.1 eV above the measured optical gap."}, "notes": ["The change that spin–orbit coupling makes to the gap is from HSE06 made self-consistent with it.", "Coordinates of k are in the reciprocal axes of the conventional cell."], "structure": {"cell": {"a": 7.465, "c": 17.111}, "sites": [["Rb", "6c", 0, 0, 0.3942], ["Ce", "3a", 0, 0, 0], ["Zn", "9d", 0.5, 0, 0.5], ["F", "18h", 0.127, 0.873, 0.1499], ["F", "18h", 0.1632, 0.8368, 0.9551]], "relaxed_in": "r²SCAN", "starting_structure": "a calculated one from the Alexandria database"}, "values": {"band_gap_eV": 2.44, "gap_type": "direct", "valence_top_at": "Γ", "conduction_bottom_at": "Γ", "least_direct_gap_eV": 2.44, "band_gap_with_spin_orbit_eV": 2.31, "least_direct_gap_with_spin_orbit_eV": 2.31}, "ground_state": {"method": "r²SCAN", "program": "dft", "energy_above_hull_meV_per_atom": 69, "band_gap_eV": 0.53, "magnetic_order": "none"}, "notes_on_the_results": {"notes": ["The conduction bands are as low at the zone-boundary point k = (0, 0, 1.5), to within 0.01 eV."]}, "run_times": {"this_property": ["HSE06 single point (18 atoms, 4×4×4 k-mesh): 65 s on 16 vCPUs (Intel Xeon).", "r²SCAN+SOC single point with band energies (18 atoms, 50 k-points, with a search for the band edges over many further k-points): 17 s on 16 vCPUs (Intel Xeon).", "HSE06 single point with band energies (18 atoms, 3×3×3 k-mesh, bands at 3 k-points): 54 s on 16 vCPUs (Intel Xeon).", "HSE06+SOC single point with band energies (18 atoms, 3×3×3 k-mesh, bands at 1 k-point): 3.3 min on 32 vCPUs (Intel Xeon).", "Together these used 2.4 vCPU-hours."]}}